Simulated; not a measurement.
{"formula": "LaNi4ZnGa2", "space_group": "R-3m", "property": "orbital make-up of the electronic states", "method": {"name": "r²SCAN, with Löwdin's projections of the states", "program": "our DFT code", "known_error": "In our tests on 61 crystals, our DFT code and VASP agreed within 0.05 eV on a centre and 1 point on a share nine times in ten, but another choice of orbitals often changes a share by 10 to 60% of itself, and typically moves a centre by 0.1 eV, or by 0.3 for an early metal's d and 0.7 for a metal's p."}, "notes": ["Our DFT code projects the states on free atoms' orbitals, made orthogonal by Löwdin's method, and our own script averages over energy, so counts and shares are approximate.", "A shell's centre is the mean energy of the middle 80% of its filled states, over all its element's atoms, and its marks are the means around their 10% and 90% points. Its count includes its share of the bonds, so a formally empty shell has one too.", "In our tests against measurement (in arXiv:1505.05245 and arXiv:2007.11150), r²SCAN put the d states of Zn and Cd 1.6 to 3.2 eV too high.", "Energies are from the Fermi level, and states are counted down to −12 eV, or −17 for La 5d, Zn 3d, Ga 4s and Ga 4p. A shell may have gaps between its marks, so its centre is a mean and needn't be a level. Weight in a distant band can pull a mark far out, and the centre too.", "Densities of states are of both spins, and are converged to about 5%, except beside narrow peaks and in dips. Those at the Fermi level are averaged over about 0.1 eV, so beside a steep edge they take in its tail.", "The rest of the states lies in shells that aren't named, such as most elements' outer s, or in no orbital, as between the atoms. Most metals' empty p shells aren't projected on, so their neighbours' counts and shares take in part of that weight.", "The d shell of La is wide enough to take in part of the neighbours' states, so its weight in the filled states and at the Fermi level can be too high.", "The f shell of La is empty in the free atom, so its count is mixed in from other states, and its weight in the filled states and at the Fermi level depends much on the projection."], "values": {"filled_shells": {"La 5d": {"electrons_per_atom": 2.3, "centre_eV": -2.02, "lower_mark_eV": -5.7, "upper_mark_eV": -0.4}, "La 4f": {"electrons_per_atom": 0.2, "centre_eV": -1.44, "lower_mark_eV": -3.5, "upper_mark_eV": -0.3}, "Ni 3d": {"electrons_per_atom": 8.9, "centre_eV": -1.95, "lower_mark_eV": -3.3, "upper_mark_eV": -1.1}, "Zn 3d": {"electrons_per_atom": 9.9, "centre_eV": -7.64, "lower_mark_eV": -8.0, "upper_mark_eV": -6.8}, "Ga 4s": {"electrons_per_atom": 1.3, "centre_eV": -7.25, "lower_mark_eV": -9.3, "upper_mark_eV": -3.4}, "Ga 4p": {"electrons_per_atom": 2.7, "centre_eV": -3.5, "lower_mark_eV": -7.2, "upper_mark_eV": -0.8}}, "states_at_the_fermi_level_per_eV_per_atom": 0.52, "mean_states_per_eV_per_atom_in_ranges_from_the_fermi_level": {"−1.5 to 0 eV": 1.06, "−0.3 to 0 eV": 0.45, "0 to 0.3 eV": 0.55, "0 to 1.5 eV": 0.5}, "shares_at_the_fermi_level_percent": {"Ni 3d": 45, "Ga 4p": 18, "La 5d": 16, "Ga 4s": 3, "La 4f": 2, "the rest": 16}, "states_at_the_fermi_level_per_eV_per_atom_of_its_element": {"La 5d": 0.65, "La 4f": 0.08, "Ni 3d": 0.47, "Zn 3d": 0.012, "Ga 4s": 0.053, "Ga 4p": 0.37}}, "structure": {"cell": {"a": 4.021, "c": 25.558}, "sites": [["La", "3a", 0, 0, 0], ["Ni", "6c", 0, 0, 0.1333], ["Ni", "6c", 0, 0, 0.4084], ["Zn", "3b", 0, 0, 0.5], ["Ga", "6c", 0, 0, 0.2348]], "relaxed_in": "r²SCAN", "starting_structure": "a calculated one from the Alexandria database"}, "ground_state": {"method": "r²SCAN", "program": "our DFT code", "energy_above_hull_meV_per_atom": 59, "magnetic_order": "none"}, "notes_on_the_results": {"notes": ["Within 1.5 eV of the Fermi level the density of states, per eV and atom and averaged over about 0.1 eV, is highest (3.14) at the lower end of that range. Within 1.5 eV of the Fermi level it is lowest (0.36) at the upper end of that range."]}, "run_times": {"this_property": ["Our DFT code, r²SCAN single point with density of states (8 atoms, 10×10×10 k-mesh, 19×19×19 k-mesh for the density of states): 39 s on 16 vCPUs (AMD EPYC)."]}}